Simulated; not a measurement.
{"formula": "Sc4TiPd5", "space_group": "P4/mmm", "property": "orbital make-up of the electronic states", "method": {"name": "r²SCAN, with Löwdin's projections of the states", "program": "our DFT code", "known_error": "In our tests on 61 crystals, our DFT code and VASP agreed within 0.05 eV on a centre and 1 point on a share nine times in ten, but another choice of orbitals often changes a share by 10 to 60% of itself, and typically moves a centre by 0.1 eV, or by 0.3 for an early metal's d and 0.7 for a metal's p."}, "notes": ["Our DFT code projects the states on free atoms' orbitals, made orthogonal by Löwdin's method, and our own script averages over energy, so counts and shares are approximate.", "A shell's centre is the mean energy of the middle 80% of its filled states, over all its element's atoms, and its marks are the means around their 10% and 90% points. Its count includes its share of the bonds, so a formally empty shell has one too.", "Energies are from the Fermi level, and states are counted down to −12 eV, or −17 for Sc 3d and Ti 3d. A shell may have gaps between its marks, so its centre is a mean and needn't be a level. Weight in a distant band can pull a mark far out, and the centre too.", "Densities of states are of both spins, and are converged to about 5%, except beside narrow peaks and in dips. Those at the Fermi level are averaged over about 0.1 eV, so beside a steep edge they take in its tail.", "The rest of the states lies in shells that aren't named, such as most elements' outer s, or in no orbital, as between the atoms. Most metals' empty p shells aren't projected on, so their neighbours' counts and shares take in part of that weight.", "The d shell of Sc is wide enough to take in part of the neighbours' states, so its weight in the filled states and at the Fermi level can be too high.", "The remaining notes are on the crystal's structure and ground state.", "r²SCAN can give a metal moments that are too large, or that the real one lacks, and can choose the wrong order."], "caution": "The crystal's structure or ground state is in some doubt; see the notes after the results.", "structure": {"cell": {"a": 3.276, "c": 16.264}, "sites": [["Sc", "2g", 0, 0, 0.1941], ["Sc", "2g", 0, 0, 0.3978], ["Ti", "1a", 0, 0, 0], ["Pd", "1d", 0.5, 0.5, 0.5], ["Pd", "2h", 0.5, 0.5, 0.0896], ["Pd", "2h", 0.5, 0.5, 0.2954]], "relaxed_in": "r²SCAN", "starting_structure": "a calculated one from the Alexandria database"}, "values": {"filled_shells": {"Sc 3d": {"electrons_per_atom": 1.7, "centre_eV": -2.43, "lower_mark_eV": -4.6, "upper_mark_eV": -0.3}, "Ti 3d": {"electrons_per_atom": 2.8, "centre_eV": -2.01, "lower_mark_eV": -4.7, "upper_mark_eV": -0.1}, "Pd 4d": {"electrons_per_atom": 9.3, "centre_eV": -3.75, "lower_mark_eV": -4.7, "upper_mark_eV": -2.5}}, "states_at_the_fermi_level_per_eV_per_atom": 0.76, "mean_states_per_eV_per_atom_in_ranges_from_the_fermi_level": {"−1.5 to 0 eV": 0.54, "−0.3 to 0 eV": 0.72, "0 to 0.3 eV": 0.79, "0 to 1.5 eV": 1.21}, "shares_at_the_fermi_level_percent": {"Sc 3d": 38, "Ti 3d": 24, "Pd 4d": 15, "the rest": 23}, "states_at_the_fermi_level_per_eV_per_atom_of_its_element": {"Sc 3d": 0.71, "Ti 3d": 1.82, "Pd 4d": 0.23}}, "ground_state": {"method": "r²SCAN", "program": "our DFT code", "energy_above_hull_meV_per_atom": 31, "magnetic_order": "ferromagnetic", "kind_of_order_is_decided_in_this_method": false}, "notes_on_the_results": {"notes": ["Within 1.5 eV of the Fermi level the density of states, per eV and atom and averaged over about 0.1 eV, is highest (1.83) at +1.10 eV. Within 1.5 eV of the Fermi level it is lowest (0.36) at −1.15 eV.", "The remaining notes are on the crystal's structure and ground state.", "The magnetic order is undecided, since the lowest states are too close to rank with confidence."]}, "run_times": {"this_property": ["Our DFT code, r²SCAN single point with density of states (10 atoms, 363 k-points, 1,600-point k-mesh for the density of states, spin-polarised): 36 s on 16 vCPUs (AMD EPYC)."]}}